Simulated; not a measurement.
{"formula": "LiAlSn", "space_group": "F-43m", "property": "relaxed structure and formation energy", "method": {"name": "r²SCAN", "program": "dft", "known_error": "On alloys and other crystals with few anions or none in our tests, it missed measured formation enthalpies by 0.05 eV per atom and volumes by 1.5% on average. Its competing phases and elements may have used any of our builds. Put on one zero, their energies agreed within 0.13 meV per atom in nine of ten, but about one magnetic run in fifty ended in another state."}, "notes": ["A learned potential took the relaxation's first steps, and DFT finished it. No distortion of lower symmetry was looked for, except any that an order of spins or orbitals brings, so the crystal may be unstable against one.", "The values with spin–orbit coupling rest on a further run, with no atom moved. All the others leave it out.", "The hull is built from a list of measured and predicted phases of these elements, in the same method. Most of those were relaxed by a learned potential and then loosely by DFT, which in a few left the potential's cell as it was.", "The formation energy is relative to bcc Li, fcc Al and grey Sn.", "With spin–orbit coupling a gap in r²SCAN is usually too narrow, so it needn't be nearer the real one than the gap without."], "caution": "Some of these results are doubtful; see the notes after them.", "structure": {"cell": {"a": 6.403}, "sites": [["Li", "4a", 0, 0, 0], ["Al", "4c", 0.25, 0.25, 0.25], ["Sn", "4b", 0.5, 0.5, 0.5]], "relaxed_in": "r²SCAN", "before_relaxation": {"source": "a calculated one from the Alexandria database", "space_group": "F-43m", "cell": {"a": 6.44}, "sites": [["Li", "4a", 0, 0, 0], ["Al", "4c", 0.25, 0.25, 0.25], ["Sn", "4b", 0.5, 0.5, 0.5]]}}, "values": {"formation_energy_eV_per_atom": -0.199, "energy_above_hull_meV_per_atom": 32, "cohesive_energy_eV_per_atom": 3.01, "band_gap_eV": 0.31, "gap_is_direct": false, "least_direct_gap_eV": 1.5, "density_g_per_cm3": 3.86, "volume_Å3_per_atom": 21.87, "magnetic_order": "none", "formation_energy_with_spin_orbit_eV_per_atom": -0.199, "band_gap_with_spin_orbit_eV": 0.16, "least_direct_gap_with_spin_orbit_eV": 1.39, "dimensions_of_bonding": 3, "is_polar": false, "nearest_neighbours_Å": {"Al–Sn": 2.77, "Li–Al": 2.77}, "neighbours": {"Li": "4 Al at 2.77 Å and 6 Sn at 3.20 Å", "Al": "4 Sn at 2.77 Å and 4 Li at 2.77 Å", "Sn": "4 Al at 2.77 Å and 6 Li at 3.20 Å"}, "lowest_mixture_of_other_formulas": [{"formula": "LiSn", "space_group": "I4_1/amd", "share_of_atoms": 0.667, "formation_energy_eV_per_atom": -0.329, "structure_is_from": "the Materials Project"}, {"formula": "Al", "share_of_atoms": 0.333}], "energy_above_that_mixture_meV_per_atom": 20}, "notes_on_the_results": {"notes": ["With a gap as narrow as this crystal's, r²SCAN can put the wrong valley lowest, as it does in Ge.", "The crystal lies 32 meV per atom above another structure of this formula, one built by analogy with a form of LiAlGe, in space group F-43m too but with its atoms arranged differently. That structure has a formation energy of −0.232 eV per atom and 22.0 Å³ per atom, and is listed with 3 atoms in its primitive cell. On its own mesh of k-points, that structure's gap is 0.3 eV in r²SCAN (a full calculation, which looks between those k-points, may find it up to 1 eV narrower, or closed).", "No moments survive from a start with parallel spins.", "The band gap is indirect, from Γ to a point near k = (0.89, 0, 0). The least direct gap lies at a point near k = (0.06, 0.06, 0). Here k is in the reciprocal axes of the conventional cell.", "In r²SCAN, a gap as narrow as this crystal's is often half the real one, or less."]}, "run_times": {"relaxation_and_ground_state": ["The learned potential PET-MAD, first guess at the structure, which DFT may not use (3 atoms): 17 s on 4 vCPUs (AMD EPYC).", "r²SCAN single point, 5 runs (3 atoms): from 3 s (6×6×6 k-mesh, light settings) to 5 s (6×6×6 k-mesh) on 4 vCPUs (Intel Xeon), summing to 22 s.", "r²SCAN relaxation (3 atoms, 7×7×7 k-mesh, 4 steps): 6 s on 4 vCPUs (Intel Xeon).", "r²SCAN single point with band energies, 4 runs (3 atoms, 7×7×7 k-mesh): from 5 s (bands at 20 k-points) to 6 s (bands at 72 k-points) on 4 vCPUs (Intel Xeon), summing to 21 s.", "r²SCAN+SOC single point with band energies, 2 runs (3 atoms, 6×6×6 k-mesh): 6 s (bands at 10 k-points) and 7 s (with a search for the band edges over many further k-points) on 4 vCPUs (Intel Xeon).", "Together these used 5.3 vCPU-minutes."]}}